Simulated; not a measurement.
{"property": "capture of carriers at a defect's level", "host": "monoclinic ZrO₂", "formula": "ZrO2", "space_group": "P2_1/c", "defect": "Se on a site of O", "symbol": "Se_O", "level": "(+6/+5)", "lies_on": "site 1 of O's 2 kinds (4 Zr at a mean 2.21 Å in the crystal)", "series": ["Capture at the levels of Se_O in monoclinic ZrO₂", "Capture at the (+6/+5) level of Se_O in monoclinic ZrO₂, alone and with a neighbouring defect", "Capture at the (+6/+5) level of defects on a site of O in monoclinic ZrO₂", "Capture at the (+6/+5) level of Se on an anion's site, in several hosts"], "method": "Every value is calculated by DFT, and not measured, in our plane-wave PAW DFT code. Each is under its method's name: the screened hybrid HSE06; DD-r²SCAN, which is r²SCAN with a share of 1/ε∞ = 0.206 of unscreened exact exchange; the middle-range hybrid HISS; or plain r²SCAN, whose gap is too narrow. The cell has 144 sites, on r²SCAN's lattice, with one mean-value k-point and smooth cutoffs centred on 510 eV (HSE06 and HISS) and 540 eV (DD-r²SCAN and r²SCAN). Each charge's start came from a search of many sites, shapes and spins in r²SCAN and HSE06. HSE06 relaxed those starts. To find two states that a downhill path joins, one charge's structure is then given the other charge and relaxed. Each method relaxed both states at those spins, and followed each along the line through the minima, with closed shells kept unpolarised. Lower electronic states were searched for at both minima's structures, and not at the other points. The points take a looser SCF tolerance than the default, which moved a test's energy by under 0.2 meV. Where the carrier leaves its orbital on the defect, the difference of the two curves is extended as a straight line. Levels have Kumagai and Oba's correction (Phys. Rev. B 89, 195205), and count from that method's own band edges. The ions beyond the cell are added, as a second vibration that a point charge displaces, to the relaxation energies, Huang–Rhys factors, light, barriers and cross-sections. Cross-sections follow Alkauskas, Yan and Van de Walle (Phys. Rev. B 90, 075202), on each method's anharmonic curves. All take HSE06's electron–phonon coupling with the bands within 26 meV of the edge, uncorrected for the cell's charge, and a point charge's Sommerfeld factor at HSE06's harmonic mean mass. That analysis is by our own code. There is no spin–orbit coupling, dispersion term, vibrational entropy or narrowing of the gap by vibrations.", "lab_check": {"result": "This kind missed most of the marks that were set before it was compared with measurements. Only its levels passed. The figures are HSE06's, mostly for Si, Ge and GaN, and no gate oxide or silicon nitride was checked.", "levels": "Passed in HSE06 and DD-r²SCAN, and missed in the other two. 55 of 57 were found, and missed by 0.13 eV on average (10% of the gap), and by up to 0.67. DD-r²SCAN's missed by 0.13, HISS's by 0.18 and r²SCAN's by 0.28. Differences within a host missed by 0.14 eV, which is 90% of their mean size, though those over 0.2 eV had the right sign in 93% of pairs. The only three in oxides (Ga₂O₃ and ZnO) were all about 0.4 eV too shallow (34 to 71% of their depth). HSE06's gaps of GaN and AlN are 8% too narrow, and the other hybrids' 5 to 16% too wide. Oxides' gaps may be further off.", "relaxation_energies": "Missed. 20 were too large by 0.17 eV on average (53% of the measured mean), as an offset and not a factor, and the other hybrids' were larger still. In GaN about 0.07 eV of that comes from how the measured ones are defined. Changes within a host were good to 28%, and those over 0.1 eV had the right sign in 96% of pairs. Ten phonon energies were 37% too low, largely as they leave out the ions beyond the cell.", "light": "Missed. All 16 energies were too low, by 0.45 eV on average (17%; DD-r²SCAN's missed by 12% and HISS's by 11%) and by up to 1.3 in ZnO, though changes over 0.2 eV within a host all had the right sign. Ten widths in GaN were within 11% on average, but their order was unreliable.", "cross_sections": "Missed badly. 30 of 44 got a value. The 16 that release under three times their relaxation energy were off by a median factor of 10, and by up to 10⁵. The other 14 were off by a median factor of about 6,000, and by up to 10¹⁰ or more, nearly all too low, as were all 7 at attractive centres.", "barriers": "Missed. The cross-sections' own had a value for only 11, which missed by 0.02 eV on average, or as much as their size. Of the 16 classical barriers on the curves, 8 were under 0.1 eV, and the rest were 0.12 to 2.3 eV. So a high barrier or a small cross-section here doesn't show that the real capture is slow."}, "known_error": "A random sample, of 69 levels of 25 defects, was repeated in HSE06 in a cell about twice as large, at one k-point. In gaps over 2 eV the levels moved by 0.3% of the gap on average, the relaxation energies by 1.5% of their mean and the barriers by 5% of theirs. In narrower gaps those were 1.3%, 7% and 27%, the last mostly in a few cases. Cross-sections typically moved under twofold, but at worst by over 10⁵ (in Ge). By the later, fuller set of those repeats, about one in nine distances between the minima, and one in seven Huang–Rhys factors, moved by 10% or more. Searching 26 crossings in all coordinates changed their barriers by about 20% of their mean, and lowered 5 by over 0.1 eV. In a small cell, VASP's HSE06 repeated 172 sums of the two relaxation energies to 0.3% of their mean in the wider gaps, and to 0.5% in the narrower. In one more it ended in another electronic state, and was 55% higher. A barrier that rests on an extended curve is rough. Searching 47 defects again, with three times the random moves, found a state that was over 0.1 eV lower at 5 of their 154 stable charges (3%), all in oxides.", "definitions": "Q is the mass-weighted distance along the straight line from the higher charge's minimum (x = 0) to the lower's (x = 1). A charge's relaxation energy is its energy at the other's structure above its own minimum. Its phonon energy is from the cell's curvature along Q about that minimum, and its Huang–Rhys factor counts the phonons in its relaxation. A barrier on the curves is the least classical energy at which the two states meet, with the carrier at its band's edge. Tunnelling or a crossing off the line can make a real activation energy far lower, and a repulsive centre's field adds to it. Marcus's is (released − λ)²/4λ, for the mean relaxation energy λ, where the two are within twofold. A capture is inverted if it releases more than the final charge's relaxation energy. Light's energies are vertical ones, between the level and that band's edge. They're given where they lie in the gap and both charges keep the carrier on the defect, and don't show that it glows. A width is at half height, for a Gaussian. It takes one vibration along the line for all those in the cell, and so is narrower than they would give wherever soft and stiff ones both take part. A cross-section is for direct capture by many phonons alone, into one final structure, and is the coefficient over √(3kT/m), with the density-of-states mass. It leaves out capture through excited or hydrogen-like states, other vibrations, Auger capture and light, so a real one can be far larger. The carrier is taken to be in its band, though many oxides trap holes by themselves. A host's atom between the sites, with an empty site beside it, has sometimes just swung aside by about 1 Å, with its bonds whole. A small v is a vacancy.", "notes_with_values_in_HSE06_unless_they_name_another_method": ["In this host HSE06 traps a hole with no defect, about 0.18 eV from its band's edge. So a defect binds one only by as much as its level is deeper than that.", "Some of these results are doubtful; see the notes after them."], "band_gap_eV": {"HSE06": 5.29, "DD-r²SCAN": 6.01, "HISS": 6.14, "r²SCAN": 4.15}, "level_above_valence_band_eV": {"HSE06": 0.93, "DD-r²SCAN": 1.19, "HISS": 1.42, "r²SCAN": 0.02}, "distance_between_the_minima_u½Å": {"HSE06": 8.98, "DD-r²SCAN": 8.73, "HISS": 9.1, "r²SCAN": 8.48}, "longest_move_of_an_atom_Å": {"HSE06": 0.74, "DD-r²SCAN": 0.71, "HISS": 0.74, "r²SCAN": 0.7}, "part_of_each_relaxation_energy_from_ions_beyond_the_cell_eV": 0.27, "states": [{"charge": 6, "net_spin_μB": 0, "structure_in_HSE06": "One Zr lies between the sites, with 6 O at 1.97 to 2.13 Å and 1 Se at 3.09 Å. One Se lies between the sites, with 3 O at 1.68 to 1.73 Å and 5 Zr at 2.88 to 3.22 Å. A 7-fold site of Zr is empty, 1.55 Å from the Zr and 1.70 Å from the Se. A 4-fold site of O is empty, 3.47 Å from the Zr and 1.43 Å from the Se. The two empty sites are 2.27 Å apart. Those two atoms are 3.09 Å apart. Of the host's other atoms, these have drawn apart: O–Zr from 2.15 to 2.81 Å and Zr–O from 2.05 to 2.84 Å.", "relaxation_is_a_rough_one_from_an_extended_curve_in": "r²SCAN", "relaxation_energy_eV": {"HSE06": 1.93, "DD-r²SCAN": 2.01, "HISS": 2.38, "r²SCAN": 1.66}, "phonon_energy_meV": {"HSE06": 23, "DD-r²SCAN": 25, "HISS": 26, "r²SCAN": 22}, "Huang_Rhys_factor": {"HSE06": 75.0, "DD-r²SCAN": 73.0, "HISS": 85.0, "r²SCAN": 66.0}}, {"charge": 5, "net_spin_μB": 1, "structure_in_HSE06": "One Zr lies between the sites, with 6 O at 1.99 to 2.26 Å and 1 Se at 2.71 Å. One Se lies between the sites, with 2 O at 1.68 to 1.72 Å and 4 Zr at 2.71 to 3.23 Å. A 7-fold site of Zr is empty, 1.64 Å from the Zr and 1.12 Å from the Se. A 4-fold site of O is empty, 3.49 Å from the Zr and 1.61 Å from the Se. The two empty sites are 2.27 Å apart. Those two atoms are 2.71 Å apart.", "relaxation_energy_eV": {"HSE06": 3.07, "DD-r²SCAN": 3.16, "HISS": 3.32, "r²SCAN": 2.93}, "phonon_energy_meV": {"HSE06": 19, "DD-r²SCAN": 20, "HISS": 21, "r²SCAN": 19}, "Huang_Rhys_factor": {"HSE06": 150.0, "DD-r²SCAN": 150.0, "HISS": 150.0, "r²SCAN": 140.0}}], "electron_capture": {"reaction": "Se_O(+6) + e⁻ → Se_O(+5)", "centre": "attractive", "energy_released_eV": {"HSE06": 4.36, "DD-r²SCAN": 4.82, "HISS": 4.71, "r²SCAN": 4.14}, "barrier_on_the_curves_eV": {"HSE06": "not found, as the level stops moving", "DD-r²SCAN": "not found, as the level stops moving", "HISS": "not found, as the level stops moving", "r²SCAN": "not found, as the level stops moving"}, "Marcus's_barrier_eV": {"HSE06": 0.35, "DD-r²SCAN": 0.48, "HISS": 0.31, "r²SCAN": 0.37}, "emitted_light_eV": {"HSE06": 1.29, "DD-r²SCAN": 1.65, "HISS": 1.4, "r²SCAN": 1.21}, "no_cross_section": "The curves give none."}, "hole_capture": {"reaction": "Se_O(+5) + h⁺ → Se_O(+6)", "centre": "repulsive", "energy_released_eV": {"HSE06": 0.93, "DD-r²SCAN": 1.19, "HISS": 1.42, "r²SCAN": 0.02}, "Marcus's_barrier_eV": {"HSE06": 0.25, "DD-r²SCAN": 0.19, "HISS": 0.18, "r²SCAN": 0.56}, "absorbed_light_that_frees_the_carrier_eV": {"HSE06": 4.0, "DD-r²SCAN": 4.36, "HISS": 4.74, "r²SCAN": 2.94}, "doubts_on_the_cross_section": "The coupling along the line is very weak, as it is where symmetry forbids it, so other vibrations, or a band just past the edge, may carry the capture. The coupling was taken at a minimum beyond the stretch over which the curves follow one orbital, so it may be another orbital's. A point charge overstates the repulsion of so heavy or weakly screened a carrier.", "direct_multiphonon_cross_section_at_300_K_cm²": {"HSE06": "under 1e-24", "DD-r²SCAN": "under 1e-24", "HISS": "under 1e-24", "r²SCAN": "under 1e-24"}, "in_HSE06": {"coupling_eV_per_u½Å": 0.0025, "coupling_taken_at": "Se_O(+6)", "Sommerfeld_factor_at_300_K": 2.6e-10}}, "agreement_between_methods": {"the_level_lies": {"in the gap's lower half": "HSE06, DD-r²SCAN, HISS and r²SCAN"}, "the_electron's_capture_is": {"inverted": "HSE06, DD-r²SCAN, HISS and r²SCAN"}, "the_hole's_capture_is": {"not inverted": "HSE06, DD-r²SCAN, HISS and r²SCAN"}, "range_of_λ_among_the_hybrids_as_percent_of_its_mean": 13}, "atoms_in_HSE06": {"orbital_that_takes_the_carrier": "By Löwdin's projections at x = 0.43 and one k-point, which can make like atoms differ, it has 40% on Se1 (mostly p), 16% on O1 (mostly p) and 13% on O3 (mostly p), and 2% on the half of the atoms that is furthest from the defect.", "bonds_and_near_distances_that_change_most_Å_from_+6_to_+5": ["Zr5–O1 2.844 → 2.168", "O1–Se1 1.727 → 2.398", "Zr2–Se1 2.880 → 3.449", "O3–Zr4 2.807 → 2.366", "Zr1–Se1 3.088 → 2.711", "Zr3–Se1 2.915 → 3.225"], "columns": "atom | place at x = 0, in Å from the defect's middle | move to x = 1, in Å | moments at x = 0 and 1, in μB | Bader charges likewise", "nearest_atoms": ["Se1 | -0.05 -0.05 -1.22 | 0.27 0.47 0.51 | 0.00 0.42 | 2.06 1.50", "Zr1 | -0.82 0.45 1.73 | -0.15 -0.15 -0.01 | 0.00 0.04 | 2.65 2.59", "O1 | -1.42 -0.20 -0.18 | -0.44 -0.29 0.22 | 0.00 0.05 | -1.23 -1.31", "O2 | -0.83 0.99 -2.27 | -0.01 0.23 0.55 | 0.00 0.12 | -1.21 -1.16", "O3 | 1.03 1.20 -0.73 | 0.38 0.47 -0.07 | 0.00 0.10 | -1.22 -1.21", "O4 | -1.31 2.24 1.06 | -0.02 -0.09 -0.01 | 0.00 0.04 | -1.30 -1.29", "O5 | 0.63 -0.97 1.68 | -0.07 -0.06 0.08 | 0.00 0.02 | -1.37 -1.37", "O6 | -2.09 -1.07 2.38 | -0.05 -0.13 0.18 | 0.00 0.01 | -1.38 -1.36", "O7 | -1.65 1.21 3.50 | -0.03 -0.04 0.00 | 0.00 0.01 | -1.36 -1.36", "O8 | 0.89 1.63 2.19 | -0.03 -0.07 -0.07 | 0.00 0.01 | -1.36 -1.37", "O9 | 1.37 -3.22 -0.68 | -0.04 0.01 0.01 | 0.00 0.00 | -1.41 -1.41", "O10 | 3.12 -0.56 -0.14 | -0.19 0.01 -0.05 | 0.00 0.02 | -1.34 -1.34", "O11 | -1.46 -1.43 -2.49 | 0.08 0.10 -0.05 | 0.00 0.01 | -1.32 -1.34", "Zr2 | 0.27 -2.63 -2.46 | -0.02 0.06 0.02 | 0.00 0.01 | 2.69 2.71", "Zr3 | -2.85 0.17 -1.99 | 0.09 -0.07 0.10 | 0.00 0.00 | 2.73 2.75", "Zr4 | 2.13 3.19 0.90 | 0.00 0.02 -0.07 | 0.00 0.01 | 2.75 2.75", "Zr5 | -3.15 -2.21 0.84 | 0.06 0.09 -0.08 | 0.00 0.00 | 2.74 2.75"]}, "curves_in_HSE06": {"columns": "x | Q in u½Å | the cell's energy in eV above its own minimum, of Se_O(+6) | of Se_O(+5). Brackets mark a point that the curve leaves out, as one charge's electrons are changing their state there or before it, and a dash one that wasn't obtained.", "points": ["-0.62 | -5.55 | 2.625 | –", "-0.46 | -4.18 | 1.415 | –", "-0.32 | -2.83 | 0.619 | –", "-0.18 | -1.59 | 0.183 | (3.400)", "0.00 | 0.00 | 0.000 | (2.800)", "0.14 | 1.28 | 0.097 | 2.156", "0.29 | 2.57 | 0.342 | 1.498", "0.43 | 3.85 | 0.660 | 0.940", "0.57 | 5.13 | 0.984 | 0.522", "0.71 | 6.42 | 1.265 | 0.235", "0.86 | 7.70 | 1.483 | 0.063", "1.00 | 8.98 | 1.660 | 0.000", "1.22 | 10.94 | (2.013) | 0.200", "1.37 | 12.27 | (2.480) | 0.646", "1.51 | 13.58 | (3.259) | 1.444", "1.65 | 14.83 | (4.418) | 2.652"]}, "host_crystal": {"primitive_cell_Å": ["5.1534 0.0000 -0.0098", "0.0000 5.2249 0.0000", "-0.8617 0.0000 5.2606"], "supercell_matrix": [[-1, -2, -1], [1, -2, 1], [-2, 1, 1]], "nearest_image_Å": 12.5, "means_over_directions_in_r²SCAN": {"optical_permittivity": 4.86, "static_permittivity": 20.1, "mean_longitudinal_optical_phonon_meV": 87}, "masses_of_one_band_and_valley_in_HSE06": {"electron": {"density_of_states": 3.1, "harmonic_mean": 1.4}, "hole": {"density_of_states": 3.3, "harmonic_mean": 2.6}}}, "notes_on_the_results": {"notes_with_values_in_HSE06_unless_they_name_another_method": ["This Se_O(+6) lies 0.05 eV above the lowest that was found at that charge, which lies on site 2 of O's 2 kinds (3 Zr at a mean 2.09 Å in the crystal). The level between the two charges' lowest states, which needs a change of site, is at 0.99 eV from the valence band's edge.", "In Se_O(+6), Se has left its site.", "In Se_O(+5), Se has left its site.", "Se_O(+5) is never the lowest charge (a negative U), by at least 0.35 eV: +6 and +4 are equal at 0.64 eV from the valence band's edge, though their lowest states and its own aren't all on one kind of site.", "When the lowest Se_O(+6) was given an electron, it relaxed to a state 0.28 eV above the lowest Se_O(+5), which lies on site 1 of O's 2 kinds (4 Zr at a mean 2.21 Å in the crystal).", "In HSE06, DD-r²SCAN, HISS and r²SCAN the charge correction of Se_O(+6) is large or fits poorly, so the level is less sure.", "In HSE06, DD-r²SCAN, HISS and r²SCAN the charge correction of Se_O(+5) is large or fits poorly, so the level is less sure.", "In HSE06, DD-r²SCAN, HISS and r²SCAN the level stops moving along the line before it reaches the conduction band. An excited state, which an extended curve may follow, or other motions could still take it there, so this doesn't show that electrons are captured slowly.", "In HSE06, DD-r²SCAN and HISS the carrier changes its orbital on the defect between the minima. The curves keep to one orbital, so barriers beyond that change are less sure.", "In HSE06, DD-r²SCAN, HISS and r²SCAN an atom moves by over 0.6 Å, so one straight vibration describes the change only roughly.", "In r²SCAN the curves leave out one or more points at or between the minima, from where the energy or slope breaks from their trend, so barriers beyond that are less sure."]}, "run_times": ["HSE06 relaxation and search for lower electronic states in our DFT code, 4 runs (144 atoms): 25 to 41 s each on one H100.", "HSE06 in our DFT code: both charges' relaxations, the points of both curves, and the searches for lower electronic states (144 atoms): 252 s on one H100.", "HSE06 relaxation of the perfect supercell, and band edges in the primitive cell, in our DFT code (144 atoms): 16 s on one H200.", "HSE06 electron–phonon couplings with the band edges in our DFT code (144 atoms): 121 s on one H100.", "DD-r²SCAN in our DFT code: both charges' relaxations, the points of both curves, and the searches for lower electronic states (144 atoms): 335 s on one H100.", "DD-r²SCAN relaxation of the perfect supercell, and band edges in the primitive cell, in our DFT code (144 atoms): 24 s on one H200.", "HISS in our DFT code: both charges' relaxations, the points of both curves, and the searches for lower electronic states (144 atoms): 258 s on one H100.", "HISS relaxation of the perfect supercell, and band edges in the primitive cell, in our DFT code (144 atoms): 33 s on one H200.", "r²SCAN in our DFT code: both charges' relaxations, the points of both curves, and the searches for lower electronic states (144 atoms): 1,003 s on 32 vCPUs (AMD EPYC 9755).", "r²SCAN relaxation of the perfect supercell, and band edges in the primitive cell, in our DFT code (144 atoms): 12 s on 32 vCPUs (AMD EPYC)."]}